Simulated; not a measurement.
{"material": "amorphous Hf₄₂Si₃₄Al₂₄ oxide", "nominal_atomic_percent": {"Al": 8.33, "Hf": 14.58, "O": 65.28, "Si": 11.81}, "how_its_cells_were_made": "The learned potential PET-MAD-S 1.6 cooled 6 melts of about 100 atoms (starting temperature 3900 to 4500 K) at 85 to 99 K/ps, with its pressure corrected to DFT's, to 45% of their starting temperature, and then to 300 K in a few ps. VASP, in r²SCAN+rVV10 without spin, then relaxed each glass's atoms and volume at 0 K. Springs kept the hot anions from pairing. So fast a quench leaves more disorder than a real glass has, and the composition may really crystallise or unmix.", "cells": 6, "density": {"method": "The volume that VASP's r²SCAN+rVV10 gave after the learned potential's quench.", "known_error": "It was 4% from the measured density (root mean square) in 45 oxide glasses and dense films.", "g_per_cm3": 5.51}, "thermal_conductivity": {"method": "Calculated by the harmonic theory of Allen and Feldman, in r²SCAN+rVV10 without spin, by our plane-wave PAW DFT code. That relaxed each cell's atoms again at its volume, to 0.003 eV/Å, and found its force constants by perturbation theory, at 500 eV and Γ. They were interpolated to 4×4×4 wavevectors, with the long-ranged forces of the Born charges. A mode's diffusivity sums its couplings to the others by the heat flux, and we gave that sum's delta function a Gaussian's standard deviation of 1.3 to 1.4 meV, which is four spacings of the lower half of the modes. The modes have Bose–Einstein statistics, and the structure is frozen at every temperature. Anharmonicity, the long free paths of sound waves, any electrons' heat and a film's interfaces are left out.", "known_error": "It usually reads low, and it failed its check on films. For about 55 bulk oxide glasses at room temperature, it gave a median 0.8 of the measured value, and 0.65 to 1.1 for eight in ten. About a quarter of those were measured as diffusivities, which we multiplied by our own heat capacities. For 19 oxide and nitride films the median was 0.8 too, but that range was 0.5 to 1.6, and it predicted the changes between one laboratory's films no better than assuming none. In–Zn and In–Ga–Zn oxides read 0.45 to 0.75, and no oxide of Hf or Zr could be checked. Other temperatures are nearly unchecked, and the cold values can be much lower still, as Si₃N₄'s was at 100 K.", "numerical_tests": "In tests on three to fourteen oxide cells each, other k-points, a higher cutoff or HSE06 moved the value at 300 K by under 2%. Twice the atoms moved Al₂O₃'s by 2%, and SiO₂'s by −1 ± 8%. VASP's force constants, with our own sum, agreed within 3% in two cells.", "at_300_k_w_per_m_k": 0.706, "its_standard_error_over_the_cells": 0.006, "by_cell_at_300_k_w_per_m_k": {"1": 0.71, "2": 0.721, "3": 0.685, "4": 0.711, "5": 0.716, "6": 0.693}, "thermal_diffusivity_at_300_k_mm2_per_s": 0.321, "by_temperature_w_per_m_k": {"100 K": 0.333, "150 K": 0.468, "200 K": 0.57, "250 K": 0.648, "300 K": 0.706, "400 K": 0.784, "500 K": 0.831, "600 K": 0.86}}, "minimum_thermal_conductivity": {"method": "Cahill and Pohl's formula, for comparison, with the speeds of sound from Voigt's averages of VASP's r²SCAN+rVV10 elastic constants. For those a learned potential proposed how the ions follow a strain.", "known_error": "For about 75 oxides and nitrides, the value at 300 K was a median 1.0 times the measured one, and 0.7 to 1.6 for eight in ten. Such cells' Young's moduli average about a fifth under the measured ones, so the speeds are probably a tenth low.", "longitudinal_and_transverse_speeds_km_per_s": [5.18, 2.83], "at_300_k_w_per_m_k": 0.98, "at_high_temperature_w_per_m_k": 1.1}, "thermodynamics": {"method": "Our harmonic sums over the same r²SCAN+rVV10 modes of our DFT code, at constant volume.", "known_error": "They weren't checked against measurements. They leave out anharmonicity, expansion, the glass transition and the configurational entropy.", "heat_capacity_j_per_g_k": {"100 K": 0.15, "150 K": 0.233, "200 K": 0.301, "250 K": 0.356, "300 K": 0.399, "400 K": 0.46, "500 K": 0.498, "600 K": 0.522}, "vibrational_entropy_at_300_k_j_per_k_and_mole_of_atoms": 16.6, "zero_point_energy_mev_per_atom": 85.4}, "vibrations": {"method": "Our sums over the same harmonic r²SCAN+rVV10 modes and Allen–Feldman diffusivities of our DFT code, with the cells pooled. A participation ratio is 1 where all atoms share a mode's energy equally.", "known_error": "They weren't checked against measurements. In four cells of various glasses, VASP's wavenumbers agreed within about 5 cm⁻¹ (root mean square). So small a cell describes the lowest band poorly, and overstates a localised mode's participation ratio.", "columns": ["per cent of the modes", "their mean diffusivity in mm²/s", "per cent of the conductivity at 300 K", "their mean participation ratio at Γ", "per cent of the infrared intensity at Γ, by the Born charges of every cell"], "by_wavenumber_per_cm": {"0 to 100": [7.2, 0.576, 19.0, 0.18, 0.5], "100 to 200": [14.6, 0.369, 23.9, 0.31, 2.7], "200 to 300": [14.1, 0.311, 18.0, 0.41, 6.7], "300 to 400": [13.0, 0.284, 13.6, 0.39, 9.6], "400 to 500": [12.0, 0.263, 10.1, 0.36, 13.0], "500 to 600": [10.4, 0.246, 6.9, 0.31, 12.8], "600 to 700": [7.3, 0.244, 3.9, 0.25, 11.0], "700 to 800": [5.9, 0.222, 2.3, 0.19, 9.8], "800 to 900": [4.7, 0.138, 0.9, 0.11, 8.8], "900 to 1000": [5.1, 0.154, 0.8, 0.12, 12.3], "1000 to 1100": [4.2, 0.182, 0.6, 0.1, 8.7], "1100 to 1200": [1.4, 0.194, 0.2, 0.06, 3.8], "1200 to 1300": [0.1, 0.034, 0.0, 0.02, 0.2]}}, "dielectric_response": {"method": "Perturbation theory in r²SCAN+rVV10 by our DFT code, on a shifted 2×2×2 mesh, with the ions' part from the harmonic modes at Γ. One soft mode can dominate that part in a cell, so these are medians over every cell.", "known_error": "These weren't themselves checked against measurements. In 356 oxide cells both constants were a median 2% above those of a method in VASP, whose static constant erred by about 25% against measured oxides. That one was 1.6 to 1.8 times too high for five of nine films with much La or Zr, and only 0.4 to 0.6 of the four highest measured constants, those of Nb₂O₅, SrTa₂O₆, LaLuO₃ and a bismuth borate.", "electronic_dielectric_constant": 3.17, "static_dielectric_constant": 10.0, "mean_born_charges_e": {"Al": 2.91, "Hf": 4.6, "O": -2.01, "Si": 3.42}}, "run_times": ["r²SCAN+rVV10 relaxation, perturbation theory with a field and Allen–Feldman sums in our DFT code, 6 runs (98 to 101 atoms): 536 to 656 s each on 16 vCPUs (AMD EPYC, Intel Xeon)."]}